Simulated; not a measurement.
{"formula": "EuOF", "space_group": "R-3m", "property": "Mössbauer parameters", "of": {"nucleus": "151Eu"}, "method": {"name": "r²SCAN", "program": "dft", "known_error": "In our tests its isomer shifts missed 26 measured ones by 1.3 mm/s on average, of a range of 14."}, "notes": ["The parameters are for atoms at rest. Velocities are for the γ ray of 21.54 keV. The coupling is eQVzz, for the ground level's tabulated quadrupole moment Q of +903 mb (Stone, IAEA, INDC(NDS)-0833, 2021).", "The isomer shift is against EuF₃, from the density at the nucleus by a straight line that is fitted to the measured shifts of 26 sites. It spreads the shifts of Eu(II) about half as widely again as they are measured. For Eu(III) it has held only in oxides and a fluoride. Beside Cl and Br, r²SCAN left that ion partly divalent, and its shift 4 mm/s too low. We haven't compared this nucleus's calculated couplings with measured ones.", "Spin–orbit coupling is left out, which can move the gradients at and beside Eu. In our tests it moved some heavy elements' by next to nothing, and Bi's in Bi₂Se₃ by over half.", "The gradients are those of the magnetic state, whose order, uneven filling of the orbitals or slight distortion can give a site a gradient or an asymmetry that the structure's symmetry forbids.", "The line was fitted to shifts from −13.6 to +0.8 mm/s, so one outside that range may be further off.", "The remaining notes are on the crystal's structure and ground state.", "r²SCAN puts Eu's filled 4f levels too high, which narrows the gap of a compound of divalent Eu or closes it, and its volume can be 5% too small. It also binds trivalent Eu too weakly, by about 0.6 eV for each Eu atom beyond its usual error, in our test against measurement.", "Beside the open 4f shell of trivalent Ce, Eu or Yb, the gap in r²SCAN usually opens at the 4f levels, and was 4 to 8 times too narrow in our tests on five oxides.", "r²SCAN can choose the wrong magnetic order, or give one to a crystal that really has none."], "caution": "The crystal's structure or ground state is in some doubt; see the notes after the results.", "values": {"sites": {"Eu": {"isomer_shift_mm_per_s": 1.2, "quadrupole_coupling_mm_per_s": null}}}, "structure": {"cell": {"a": 3.892, "c": 19.261}, "sites": [["Eu", "6c", 0, 0, 0.2421], ["O", "6c", 0, 0, 0.1224], ["F", "6c", 0, 0, 0.3705]], "relaxed_in": "r²SCAN", "starting_structure": "a calculated one from the Materials Project"}, "ground_state": {"method": "r²SCAN", "program": "dft", "energy_above_hull_meV_per_atom": 0, "magnetic_order": "antiferromagnetic", "kind_of_order_is_decided_in_this_method": false}, "notes_on_the_results": {"notes": ["At Eu the calculation gives a quadrupole coupling eQVzz of +4.91 mm/s, from Vzz = +3.91 along c (along its bonds to F and O) and η = 0, with Vzz in 10²¹ V/m².", "No quadrupole coupling is given as a value, since the f shell isn't half full, and this calculation can't be relied on for which of its orbitals are filled.", "No hyperfine field is given, since in our tests at Eu and Gd its contact part was 3 to 8 times the whole measured field.", "The remaining notes are on the crystal's structure and ground state.", "Its Eu has a moment of about 6 μB, which marks it as trivalent, or nearly so. The real trivalent ion has no moment in its ground state, since its orbital moment, which is left out here, cancels its spin. r²SCAN also puts its one empty majority-spin 4f level at or just above the Fermi level, which closes any real gap or makes it far too narrow.", "The magnetic order is undecided, since the lowest states are too close to rank with confidence.", "The gap depends on the order: in r²SCAN and on the same k-points, another state, with a net moment of 6.0 μB per formula unit, has a gap that is 0.15 eV narrower."]}, "run_times": {"this_property": ["r²SCAN single point with electric field gradients (12 atoms, 256 k-points, spin-polarised): 21 s on 4 vCPUs (AMD EPYC)."]}}